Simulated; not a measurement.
{"material": "CdSe/In₀.₇₅Ga₀.₂₅P₀.₃₇₅Sb₀.₆₂₅ on GaSb(110)", "family": "junctions between semiconductors of different families", "design": {"substrate": "GaSb", "face": "110", "first": "CdSe", "second": "In0.75Ga0.25P0.375Sb0.625"}, "junction": "CdSe/In₀.₇₅Ga₀.₂₅P₀.₃₇₅Sb₀.₆₂₅ on GaSb(110)", "substrate": "GaSb", "face": "110", "method": "VASP 6.6.1. Each layer is strained to the substrate's lattice and relaxed in r²SCAN+rVV10. Its band edges are HSE06's, plus the shift that spin–orbit coupling gives the valence edge in r²SCAN. A superlattice of the two, relaxed in r²SCAN, lines them up. An alloy's conduction edge is the centre of its lowest unfolded valley. In the second layer, high levels have a lower weight in that centre, which falls to nothing between 1.2 and 1.6 eV above the mean energy of the lower half of the valley's weight. In the second layer, the small cell gives only each valley's mean over its equivalent points, which is split as the same strain splits it in the parent crystals, by their HSE06 runs. A parent with no gap, or with no run under this sign of strain, takes a similar crystal's splitting. An alloy's valence edge comes from the centre of its cell's three top levels, split again by the standard three-band formula, with its parents' calculated splitting under this strain and the cell's own strength of spin–orbit coupling.", "check_against_measurements": {"summary": "Against 14 measured junctions between families, the barrier for holes missed by 0.38 eV on average and by up to 0.75. Ten have germanium or its tin alloy as one side, six of them from one laboratory, and all ten steps came out too large in size. Only two join a III–V to a II–VI, and both came out about 0.2 eV too small. The other two, with silicon and copper chloride, came out 0.6 eV too small, and silicon-rich layers were left out of these rules after that was seen. Ten were measured on (001), where the offset depends on the interface's make-up, and all were calculated on (110). Barriers for electrons missed by 0.34 on average, their changes were no better than predicting none, and the gaps weren't scored.", "properties": {"barrier for holes": {"bar": "missed, with values 0.38 eV off on average against a bar of 0.34, though its error in a change is 0.17 where predicting no change has 0.49", "least_change_taken_as_resolved": "0.65 eV"}}, "failed": {"barrier for electrons": "an error in a change of 0.34 eV, against a bar of 0.17 and 0.33 for predicting no change"}}, "limits": "The atoms are at rest and the interfaces abrupt. Each layer is taken as coherent and uniform, whether or not it could be grown so. This method's gaps are mostly too small, by up to about 0.3 eV in cubic III–V compounds, 0.5 in cubic II–VI ones and 0.9 in ZnO, so it can close a narrow gap that is really open. Real interfaces between families mix and dope each other, which is left out. Against the centre of the top levels in cells of 256 atoms, in r²SCAN without spin–orbit coupling, an alloy's valence edge was mostly within 0.04 eV, but up to 0.12 too low in alloys of very unlike anions, whose highest, partly localised level lay up to 0.18 above it. The small cell also mixes the valleys, so the conduction edge can lie 0.3 eV or more above the cell's lowest level, and is then uncertain by about 0.1. The check against measurements was made without the lower weight of high levels or the parents' splitting of the valleys, so it doesn't test those steps.", "definition": "A barrier is the step in energy that a carrier meets in passing from the first layer into the second, as the mean of the superlattice's two interfaces. For electrons it is the second layer's conduction edge less the first's, and for holes the first layer's valence edge less the second's.", "barriers_eV": {"HSE06": {"electrons": 0.312, "holes": -1.222}, "HSE06 with spin–orbit coupling": {"electrons": 0.312, "holes": -1.267}}, "alignment_as_calculated": "of type II, with electrons in the first layer and holes in the second, whose edges lie 0.12 eV apart (within the method's error of touching), though its smaller barrier is near enough to zero for the method's error to change the type", "first_layer": {"material": "CdSe", "cell": "four atoms", "unstrained_a_by_Vegards_law_A": 6.115, "mean_strain_in_plane_percent": -0.1, "strain_along_growth_axis_percent": 0.06, "mean_tensile_stress_in_plane_GPa": -0.1, "mean_bond_lengths_A": {"Cd–Se": 2.647}, "band_gap_eV": {"HSE06": 1.505, "HSE06 with spin–orbit coupling": 1.389}, "HSE06_valleys_above_conduction_edge_eV": {"Γ": [0.0], "L": [1.85, 1.85, 1.85, 1.85], "X": [2.47, 2.47, 2.47], "Δ": [2.58, 2.58, 2.57]}, "r2SCAN_splitting_of_top_two_valence_bands_eV": 0.003, "structure_before_relaxing": {"cell_A": [[4.32, 0.0, 0.0], [0.0, 6.109, 0.0], [0.0, 0.0, 4.327]], "symbols": ["Cd", "Se", "Cd", "Se"], "positions_A": [[0.0, 0.0, 1.082], [0.0, 1.527, 3.245], [2.16, 3.054, 3.245], [2.16, 4.582, 1.082]]}, "structure_after_relaxing": {"cell_A": [[4.32, 0.0, 0.0], [0.0, 6.109, 0.0], [0.0, 0.0, 4.327]], "symbols": ["Cd", "Se", "Cd", "Se"], "positions_A": [[0.0, 0.0, 1.082], [0.0, 1.527, 3.245], [2.16, 3.054, 3.245], [2.16, 4.582, 1.082]]}}, "second_layer": {"material": "In0.75Ga0.25P0.375Sb0.625", "cell": "one special quasirandom structure of 32 atoms", "unstrained_a_by_Vegards_law_A": 6.179, "mean_strain_in_plane_percent": -1.13, "strain_along_growth_axis_percent": 0.78, "mean_tensile_stress_in_plane_GPa": -1.1, "mean_bond_lengths_A": {"Ga–P": 2.416, "Ga–Sb": 2.655, "In–P": 2.579, "In–Sb": 2.778}, "band_gap_eV": {"HSE06": 0.595, "HSE06 with spin–orbit coupling": 0.434}, "HSE06_valleys_above_conduction_edge_eV": {"Γ": [0.0], "L": [0.7, 0.7, 0.51, 0.51], "X": [1.09, 1.09, 0.94], "Δ": [1.06, 1.06, 0.96]}, "splitting_of_top_two_valence_bands_from_its_parents_under_this_strain_eV": 0.083, "small_cells_own_highest_level_above_the_valence_edge_eV": 0.051, "structure_before_relaxing": {"cell_A": [[8.639, 0.0, 0.0], [0.0, 12.218, 0.0], [0.0, 0.0, 8.798]], "symbols": ["In", "P", "Ga", "P", "In", "P", "In", "Sb", "In", "P", "Ga", "Sb", "In", "Sb", "In", "Sb", "Ga", "P", "In", "P", "Ga", "Sb", "In", "Sb", "In", "Sb", "In", "Sb", "In", "Sb", "In", "Sb"], "positions_A": [[0.0, 0.0, 1.1], [0.0, 1.527, 3.299], [2.16, 3.054, 3.299], [2.16, 4.582, 1.1], [0.0, 0.0, 5.499], [0.0, 1.527, 7.699], [2.16, 3.054, 7.699], [2.16, 4.582, 5.499], [0.0, 6.109, 1.1], [0.0, 7.636, 3.299], [2.16, 9.164, 3.299], [2.16, 10.691, 1.1], [0.0, 6.109, 5.499], [0.0, 7.636, 7.699], [2.16, 9.164, 7.699], [2.16, 10.691, 5.499], [4.32, 0.0, 1.1], [4.32, 1.527, 3.299], [6.48, 3.054, 3.299], [6.48, 4.582, 1.1], [4.32, 0.0, 5.499], [4.32, 1.527, 7.699], [6.48, 3.054, 7.699], [6.48, 4.582, 5.499], [4.32, 6.109, 1.1], [4.32, 7.636, 3.299], [6.48, 9.164, 3.299], [6.48, 10.691, 1.1], [4.32, 6.109, 5.499], [4.32, 7.636, 7.699], [6.48, 9.164, 7.699], [6.48, 10.691, 5.499]]}, "structure_after_relaxing": {"cell_A": [[8.639, 0.0, 0.0], [0.0, 12.218, 0.0], [0.0, 0.0, 8.807]], "symbols": ["In", "P", "Ga", "P", "In", "P", "In", "Sb", "In", "P", "Ga", "Sb", "In", "Sb", "In", "Sb", "Ga", "P", "In", "P", "Ga", "Sb", "In", "Sb", "In", "Sb", "In", "Sb", "In", "Sb", "In", "Sb"], "positions_A": [[0.036, 0.252, 1.123], [0.108, 1.675, 3.252], [2.167, 2.91, 3.166], [2.135, 4.383, 1.267], [0.041, 0.33, 5.474], [0.013, 1.59, 7.748], [2.069, 3.056, 7.865], [2.131, 4.368, 5.38], [0.043, 5.948, 1.27], [0.108, 7.66, 3.23], [2.015, 9.091, 3.262], [2.184, 10.741, 1.231], [0.065, 6.206, 5.321], [0.0, 7.582, 7.753], [2.197, 9.26, 7.708], [2.176, 10.742, 5.345], [4.258, 0.1, 1.309], [4.207, 1.536, 3.235], [6.459, 2.912, 3.189], [6.523, 4.483, 1.174], [4.257, 0.145, 5.246], [4.295, 1.379, 7.725], [6.568, 3.039, 7.857], [6.537, 4.491, 5.469], [4.301, 5.792, 1.192], [4.241, 7.661, 3.258], [6.64, 9.11, 3.277], [6.424, 10.879, 1.169], [4.289, 6.05, 5.478], [4.315, 7.507, 7.798], [6.435, 9.286, 7.714], [6.435, 10.888, 5.421]]}}, "superlattice_before_relaxing": {"cell_A": [[8.639, 0.0, 0.0], [0.0, 12.218, 0.0], [0.0, 0.0, 34.92]], "symbols": ["Cd", "Se", "Cd", "Se", "Cd", "Se", "Cd", "Se", "Cd", "Se", "Cd", "Se", "Cd", "Se", "Cd", "Se", "Cd", "Se", "Cd", "Se", "Cd", "Se", "Cd", "Se", "Cd", "Se", "Cd", "Se", "Cd", "Se", "Cd", "Se", "Cd", "Se", "Cd", "Se", "Cd", "Se", "Cd", "Se", "Cd", "Se", "Cd", "Se", "Cd", "Se", "Cd", "Se", "Cd", "Se", "Cd", "Se", "Cd", "Se", "Cd", "Se", "Cd", "Se", "Cd", "Se", "Cd", "Se", "Cd", "Se", "In", "P", "Ga", "P", "In", "P", "In", "Sb", "In", "P", "Ga", "Sb", "In", "Sb", "In", "Sb", "Ga", "P", "In", "P", "Ga", "Sb", "In", "Sb", "In", "Sb", "In", "Sb", "In", "Sb", "In", "Sb", "In", "P", "Ga", "P", "In", "P", "In", "Sb", "In", "P", "Ga", "Sb", "In", "Sb", "In", "Sb", "Ga", "P", "In", "P", "Ga", "Sb", "In", "Sb", "In", "Sb", "In", "Sb", "In", "Sb", "In", "Sb"], "positions_A": [[0.0, -0.0, 1.082], [0.0, 1.527, 3.245], [2.16, 3.054, 3.245], [2.16, 4.582, 1.082], [0.0, -0.0, 5.408], [0.0, 1.527, 7.571], [2.16, 3.054, 7.571], [2.16, 4.582, 5.408], [0.0, -0.0, 9.735], [0.0, 1.527, 11.898], [2.16, 3.054, 11.898], [2.16, 4.582, 9.735], [0.0, -0.0, 14.061], [0.0, 1.527, 16.224], [2.16, 3.054, 16.224], [2.16, 4.582, 14.061], [0.0, 6.109, 1.082], [0.0, 7.636, 3.245], [2.16, 9.164, 3.245], [2.16, 10.691, 1.082], [0.0, 6.109, 5.408], [0.0, 7.636, 7.571], [2.16, 9.164, 7.571], [2.16, 10.691, 5.408], [0.0, 6.109, 9.735], [0.0, 7.636, 11.898], [2.16, 9.164, 11.898], [2.16, 10.691, 9.735], [0.0, 6.109, 14.061], [0.0, 7.636, 16.224], [2.16, 9.164, 16.224], [2.16, 10.691, 14.061], [4.32, -0.0, 1.082], [4.32, 1.527, 3.245], [6.48, 3.054, 3.245], [6.48, 4.582, 1.082], [4.32, -0.0, 5.408], [4.32, 1.527, 7.571], [6.48, 3.054, 7.571], [6.48, 4.582, 5.408], [4.32, -0.0, 9.735], [4.32, 1.527, 11.898], [6.48, 3.054, 11.898], [6.48, 4.582, 9.735], [4.32, -0.0, 14.061], [4.32, 1.527, 16.224], [6.48, 3.054, 16.224], [6.48, 4.582, 14.061], [4.32, 6.109, 1.082], [4.32, 7.636, 3.245], [6.48, 9.164, 3.245], [6.48, 10.691, 1.082], [4.32, 6.109, 5.408], [4.32, 7.636, 7.571], [6.48, 9.164, 7.571], [6.48, 10.691, 5.408], [4.32, 6.109, 9.735], [4.32, 7.636, 11.898], [6.48, 9.164, 11.898], [6.48, 10.691, 9.735], [4.32, 6.109, 14.061], [4.32, 7.636, 16.224], [6.48, 9.164, 16.224], [6.48, 10.691, 14.061], [0.036, 0.252, 18.429], [0.108, 1.675, 20.558], [2.167, 2.91, 20.472], [2.135, 4.383, 18.574], [0.041, 0.33, 22.78], [0.013, 1.59, 25.054], [2.069, 3.056, 25.171], [2.131, 4.368, 22.686], [0.043, 5.948, 18.576], [0.108, 7.66, 20.536], [2.015, 9.091, 20.568], [2.184, 10.741, 18.537], [0.065, 6.206, 22.627], [0.0, 7.582, 25.059], [2.197, 9.26, 25.014], [2.176, 10.742, 22.651], [4.258, 0.1, 18.615], [4.207, 1.536, 20.542], [6.459, 2.912, 20.495], [6.523, 4.483, 18.48], [4.257, 0.145, 22.552], [4.295, 1.379, 25.031], [6.568, 3.039, 25.163], [6.537, 4.491, 22.775], [4.301, 5.792, 18.498], [4.241, 7.661, 20.564], [6.64, 9.11, 20.583], [6.424, 10.879, 18.475], [4.289, 6.05, 22.784], [4.315, 7.507, 25.104], [6.435, 9.286, 25.02], [6.435, 10.888, 22.727], [0.036, 0.252, 27.236], [0.108, 1.675, 29.365], [2.167, 2.91, 29.279], [2.135, 4.383, 27.38], [0.041, 0.33, 31.587], [0.013, 1.59, 33.861], [2.069, 3.056, 33.978], [2.131, 4.368, 31.493], [0.043, 5.948, 27.383], [0.108, 7.66, 29.343], [2.015, 9.091, 29.375], [2.184, 10.741, 27.344], [0.065, 6.206, 31.433], [0.0, 7.582, 33.866], [2.197, 9.26, 33.821], [2.176, 10.742, 31.458], [4.258, 0.1, 27.422], [4.207, 1.536, 29.348], [6.459, 2.912, 29.302], [6.523, 4.483, 27.287], [4.257, 0.145, 31.358], [4.295, 1.379, 33.838], [6.568, 3.039, 33.97], [6.537, 4.491, 31.582], [4.301, 5.792, 27.305], [4.241, 7.661, 29.371], [6.64, 9.11, 29.39], [6.424, 10.879, 27.282], [4.289, 6.05, 31.591], [4.315, 7.507, 33.911], [6.435, 9.286, 33.827], [6.435, 10.888, 31.534]]}, "superlattice_after_relaxing": {"cell_A": [[8.639, 0.0, 0.0], [0.0, 12.218, 0.0], [0.0, 0.0, 34.92]], "symbols": ["Cd", "Se", "Cd", "Se", "Cd", "Se", "Cd", "Se", "Cd", "Se", "Cd", "Se", "Cd", "Se", "Cd", "Se", "Cd", "Se", "Cd", "Se", "Cd", "Se", "Cd", "Se", "Cd", "Se", "Cd", "Se", "Cd", "Se", "Cd", "Se", "Cd", "Se", "Cd", "Se", "Cd", "Se", "Cd", "Se", "Cd", "Se", "Cd", "Se", "Cd", "Se", "Cd", "Se", "Cd", "Se", "Cd", "Se", "Cd", "Se", "Cd", "Se", "Cd", "Se", "Cd", "Se", "Cd", "Se", "Cd", "Se", "In", "P", "Ga", "P", "In", "P", "In", "Sb", "In", "P", "Ga", "Sb", "In", "Sb", "In", "Sb", "Ga", "P", "In", "P", "Ga", "Sb", "In", "Sb", "In", "Sb", "In", "Sb", "In", "Sb", "In", "Sb", "In", "P", "Ga", "P", "In", "P", "In", "Sb", "In", "P", "Ga", "Sb", "In", "Sb", "In", "Sb", "Ga", "P", "In", "P", "Ga", "Sb", "In", "Sb", "In", "Sb", "In", "Sb", "In", "Sb", "In", "Sb"], "positions_A": [[-0.006, 0.087, 0.918], [-0.001, 1.373, 3.262], [2.147, 2.894, 3.302], [2.129, 4.428, 1.115], [-0.0, -0.144, 5.431], [-0.002, 1.387, 7.599], [2.158, 2.917, 7.626], [2.159, 4.438, 5.454], [-0.001, -0.118, 9.778], [-0.0, 1.366, 11.967], [2.158, 2.893, 11.971], [2.155, 4.425, 9.806], [-0.007, -0.132, 14.166], [0.005, 1.572, 16.225], [2.167, 3.119, 16.433], [2.162, 4.434, 14.122], [-0.02, 6.027, 1.056], [-0.004, 7.464, 3.297], [2.141, 9.008, 3.274], [2.113, 10.693, 1.196], [-0.001, 5.967, 5.484], [-0.002, 7.493, 7.647], [2.154, 9.033, 7.609], [2.159, 10.544, 5.437], [-0.001, 5.969, 9.82], [-0.002, 7.507, 11.983], [2.151, 9.054, 11.924], [2.156, 10.569, 9.764], [-0.009, 5.942, 14.125], [0.004, 7.46, 16.325], [2.186, 9.025, 16.249], [2.167, 10.57, 14.095], [4.328, -0.059, 1.037], [4.315, 1.386, 3.281], [6.487, 2.885, 3.324], [6.499, 4.395, 1.126], [4.313, -0.131, 5.459], [4.315, 1.38, 7.642], [6.476, 2.913, 7.624], [6.474, 4.442, 5.46], [4.313, -0.116, 9.839], [4.316, 1.361, 12.046], [6.477, 2.886, 11.947], [6.479, 4.43, 9.796], [4.323, -0.101, 14.283], [4.301, 1.48, 16.476], [6.464, 3.108, 16.413], [6.471, 4.42, 14.099], [4.328, 5.944, 1.195], [4.316, 7.496, 3.346], [6.491, 9.007, 3.287], [6.529, 10.674, 1.198], [4.315, 5.971, 5.505], [4.317, 7.505, 7.649], [6.48, 9.032, 7.608], [6.474, 10.551, 5.441], [4.315, 5.957, 9.793], [4.316, 7.528, 11.923], [6.483, 9.052, 11.909], [6.477, 10.575, 9.757], [4.322, 5.941, 14.021], [4.314, 7.407, 16.233], [6.45, 9.027, 16.257], [6.469, 10.559, 14.083], [0.034, 0.231, 18.525], [0.108, 1.803, 20.525], [2.179, 3.043, 20.433], [2.154, 4.515, 18.552], [0.042, 0.467, 22.752], [0.015, 1.725, 25.015], [2.069, 3.193, 25.119], [2.127, 4.503, 22.641], [0.045, 6.026, 18.594], [0.109, 7.827, 20.466], [2.023, 9.264, 20.508], [2.217, 10.775, 18.388], [0.066, 6.353, 22.547], [0.005, 7.719, 24.984], [2.2, 9.397, 24.978], [2.175, 10.88, 22.615], [4.267, 0.168, 18.628], [4.214, 1.65, 20.507], [6.456, 3.056, 20.438], [6.508, 4.635, 18.439], [4.262, 0.27, 22.516], [4.299, 1.523, 24.959], [6.572, 3.177, 25.114], [6.547, 4.623, 22.727], [4.3, 5.934, 18.474], [4.246, 7.832, 20.502], [6.641, 9.293, 20.502], [6.401, 10.918, 18.286], [4.295, 6.177, 22.698], [4.314, 7.637, 25.032], [6.435, 9.416, 24.979], [6.441, 11.02, 22.686], [0.034, 0.377, 27.187], [0.108, 1.834, 29.292], [2.174, 3.067, 29.204], [2.141, 4.533, 27.309], [0.05, 0.438, 31.461], [0.008, 1.56, 33.78], [2.056, 3.024, 33.775], [2.133, 4.529, 31.42], [0.046, 6.086, 27.3], [0.112, 7.794, 29.259], [2.027, 9.207, 29.343], [2.193, 10.874, 27.314], [0.076, 6.382, 31.368], [0.001, 7.729, 33.797], [2.182, 9.401, 33.813], [2.192, 10.867, 31.416], [4.267, 0.238, 27.325], [4.214, 1.686, 29.23], [6.459, 3.082, 29.253], [6.524, 4.631, 27.226], [4.259, 0.272, 31.186], [4.305, 1.415, 33.607], [6.581, 3.009, 33.768], [6.538, 4.675, 31.537], [4.305, 5.941, 27.253], [4.24, 7.759, 29.365], [6.633, 9.219, 29.371], [6.424, 10.997, 27.256], [4.278, 6.235, 31.667], [4.317, 7.695, 34.001], [6.453, 9.412, 33.793], [6.43, 11.021, 31.496]]}, "run_times": ["r²SCAN+rVV10 relaxation of a strained layer in VASP, 2 runs (4 to 32 atoms): 61 to 3,775 s each on 16 vCPUs (AMD EPYC, Intel Xeon).", "r²SCAN and HSE06 levels of a strained layer in VASP, 2 runs (4 to 32 atoms): 101 to 2,291 s each on 16 vCPUs (Intel Xeon).", "r²SCAN levels of a strained layer, without and with spin–orbit coupling, in VASP, 2 runs (4 to 32 atoms): 48 to 1,236 s each on 16 vCPUs (AMD EPYC, Intel Xeon).", "r²SCAN relaxation of the superlattice in VASP (128 atoms): 4,764 s on 60 vCPUs (AMD EPYC)."]}